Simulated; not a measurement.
{"formula": "EuGe2", "space_group": "Cmmm", "property": "Bader charges", "method": {"name": "r²SCAN, with Bader's analysis of the density", "program": "our DFT code", "known_error": "In our tests on over 100 crystals, our DFT code's and VASP's mean charges of an element differed by 0.01 e in the median, and by about 0.3 e at most, in perchlorates, where our DFT code's match a calculation with all the electrons."}, "notes": ["A Bader charge is not an oxidation state: in a salt it's usually smaller, and in an alloy it also counts how the atoms share the space.", "Our own script averages the atoms' charges, and gives any maximum of the density on a bond between two like atoms of a non-metal or metalloid to those atoms.", "Electrons between the atoms, as in an electride, count as an atom's unless the density has a maximum there.", "The remaining notes are on the crystal's structure and ground state.", "r²SCAN puts Eu's filled 4f levels too high, which narrows the gap of a compound of divalent Eu or closes it, and its volume can be 5% too small.", "r²SCAN can choose the wrong magnetic order in a metal."], "values": {"mean_charges_e": {"Eu": 1.33, "Ge": -0.66}, "mean_basin_volumes_Å3": {"Eu": 20.8, "Ge": 25.0}}, "structure": {"cell": {"a": 4.565, "b": 7.216, "c": 4.297}, "sites": [["Eu", "2a", 0, 0, 0], ["Ge", "4j", 0, 0.3275, 0.5]], "relaxed_in": "r²SCAN", "starting_structure": "a calculated one from the Materials Project"}, "ground_state": {"method": "r²SCAN", "program": "our DFT code", "energy_above_hull_meV_per_atom": 54, "magnetic_order": "antiferromagnetic"}, "notes_on_the_results": {"notes": ["The remaining notes are on the crystal's structure and ground state.", "The crystal's relaxation began in space group P-3m1 with 3 atoms in the primitive cell, and didn't keep that symmetry.", "The crystal lies 54 meV per atom above another structure of this formula, one from the Materials Project in space group P-3m1."]}, "run_times": {"this_property": ["Our DFT code, r²SCAN single point with Bader charges (6 atoms, 2,048 k-points, spin-polarised): 45 s on 16 vCPUs (AMD EPYC)."]}}